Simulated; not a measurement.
{"formula": "Dy6IrO12", "space_group": "R-3", "property": "refractive index and optical absorption", "method": {"name": "r²SCAN by independent particles, moved to HSE06's gap, without excitons, local fields, phonons or spin–orbit coupling", "program": "our DFT code", "known_error": "We have no test on magnets or with 4f electrons held in the core, and in our tests on 54 other crystals with direct gaps over 1.2 eV, it missed the refractive index measured below the gap by 3% on average."}, "notes": ["The shift exceeds the gap that it corrects, so the strength of the absorption near the edge is uncertain. Where that absorption is strong, the index is uncertain too, even at long wavelengths. In a magnet one shift for all transitions is crude, and those within an ion's own shell, which colour many such crystals, are missing. If p, d or f levels of Ir form a band edge, spin–orbit coupling mixes them, which can brighten a weak or forbidden transition, though not one that parity forbids. The 4f electrons of Dy are held in the core, so every transition from or to them is missing, and the real crystal can absorb light below these onsets.", "Spin–orbit coupling, which is left out, may change the gap and this spectrum.", "Spin–orbit coupling, which is left out, may lower the onsets.", "The onsets share the error of HSE06's gap. In our one test on a magnet of a 4d or 5d metal HSE06's gap was about 2 eV wider than the measured one, and in 44 magnetic insulators of 3d metals it missed by 0.7 eV on average.", "The remaining notes are on the crystal's structure and ground state.", "Dy is calculated as trivalent, with its 4f electrons held in the core, so their moment and levels are left out. Its PAW file is pslibrary's, regenerated with an added f projector that was set by agreement with VASP.", "With spin–orbit coupling a gap in r²SCAN is usually too narrow, so it needn't be nearer the real one than the gap without.", "The ground state's values with spin–orbit coupling are our DFT code's without it, plus the changes that VASP finds in r²SCAN, since our DFT code can't add it with our PAW files that hold 4f electrons in the core.", "The magnetic orders were compared without spin–orbit coupling, which is strong on Ir, and can change which is lowest.", "r²SCAN can choose the wrong magnetic order, or give one to a crystal that really has none."], "caution": "Some of these results are doubtful; see the notes after them.", "values": {"refractive_index_at_long_wavelengths": 2.23, "electronic_permittivity": 4.97, "refractive_index_at_589_nm": 2.57, "refractive_index_at_589_nm_by_polarisation": {"across c": 2.55, "along c": 2.61}, "birefringence_at_long_wavelengths": 0.041, "birefringence_at_589_nm": 0.088, "abbe_number": null, "onset_of_direct_absorption_at_1_per_μm_eV": 2.22, "onset_above_band_gap_eV": 0.12, "onset_of_direct_absorption_at_10_per_μm_eV": 2.31, "direct_absorption_at_589_nm_per_μm": 0, "efficiency_of_an_ideal_solar_cell_0.5_μm_thick_by_direct_absorption_percent": 17.7}, "structure": {"cell": {"a": 9.743, "c": 9.305}, "sites": [["Dy", "18f", 0.0431, 0.2554, 0.6437], ["Ir", "3a", 0, 0, 0], ["O", "18f", 0.0336, 0.2239, 0.4011], ["O", "18f", 0.0414, 0.1864, 0.8892]], "relaxed_in": "r²SCAN", "starting_structure": "a calculated one from the Alexandria database"}, "ground_state": {"method": "r²SCAN", "program": "our DFT code", "energy_above_hull_meV_per_atom": 0, "magnetic_order_without_4f_moments": "antiferromagnetic"}, "notes_on_the_results": {"notes": ["Every transition is moved up by 1.08 eV, which makes the least direct gap 2.13 eV, as in HSE06. The band gap in HSE06 is 2.10 eV, and without phonons nothing is absorbed between the two.", "The transition across r²SCAN's least direct gap is forbidden or nearly so: its Kane energy 2|p|²/m is under 0.01 eV. No transition at that point up to 3.0 eV higher has a mean Kane energy of 1 eV.", "The polarisations' onsets lie close together: their spread, from where one reaches 1 per μm to where all do, is 0.05 eV.", "Up to 9 eV, the mean ε₂, smoothed by 0.1 eV, has peaks of 2.4 at 2.4 eV and 5.3 at 3.3 eV.", "The mean index doesn't rise from 656 nm to 486, where it is 2.43 and 2.41, so it has no Abbe number.", "Sunlight (AM1.5G) offers 12.4 mA/cm² above the band gap of 2.10 eV, of which a film 500 nm thick on a mirror, with no reflection at its front, absorbs 10.7. With only the radiative loss of a perfect absorber with that gap, a film's efficiency would be 17.7%. That is as uncertain as the absorption near the edge.", "The order of its spins splits polarisations that the given structure makes alike, so the spread of the onsets is unsure, and the birefringence may owe something to that order.", "The remaining notes are on the crystal's structure and ground state.", "The ground state's band edges weren't searched for again with spin–orbit coupling, so its gap with that may be too wide.", "Without a U, the gap in r²SCAN of a compound with moments on an open d shell can be several times too narrow."]}, "run_times": {"this_property": ["Our DFT code, HSE06 single point with band energies (38 atoms, 18 k-points, bands at 9 k-points, spin-polarised): 17 min on 32 vCPUs (Intel Xeon).", "Our DFT code, r²SCAN single point with independent-particle optics (38 atoms, 80 k-points, 20-point k-mesh for the optics, 336 bands, k·p interpolation between the k-points, spin-polarised): 3.2 min on 16 vCPUs (Intel Xeon).", "Our DFT code, r²SCAN single point with independent-particle optics (38 atoms, 80 k-points, 1 k-point for the optics, 118 empty bands, spin-polarised): 1.8 min on 16 vCPUs (Intel Xeon).", "Together these used 11 vCPU-hours."]}}